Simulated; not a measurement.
{"formula": "BaCaTa2O7", "space_group": "Immm", "property": "band gap under pressure", "method": {"name": "r²SCAN, from cells of slightly less and more volume with the shape and atoms relaxed, at 0 K", "program": "dft", "known_error": "In our tests of r²SCAN on nine mostly stiff crystals without moments, the gap's dE/d ln V was on average 1.0 eV from the measured one and its dE/dP 7 meV per GPa, though a soft crystal's error per GPa can be many times that."}, "notes": ["The slopes leave out spin–orbit coupling, which can change them.", "The remaining notes are on the crystal's structure and ground state.", "The gap in r²SCAN is typically 20 to 30% too narrow, by our tests."], "caution": "Some of these results are doubtful; see the notes after them.", "structure": {"cell": {"a": 3.967, "b": 7.741, "c": 20.136}, "sites": [["Ba", "4i", 0, 0, 0.2404], ["Ca", "2a", 0, 0, 0], ["Ca", "2d", 0.5, 0, 0.5], ["Ta", "8l", 0, 0.2514, 0.3998], ["O", "4h", 0, 0.1864, 0.5], ["O", "4i", 0, 0, 0.3824], ["O", "4j", 0.5, 0, 0.0709], ["O", "8l", 0, 0.2441, 0.087], ["O", "8l", 0, 0.3029, 0.3094]], "relaxed_in": "r²SCAN", "starting_structure": "a guess, made by putting other elements into another crystal's structure, and relaxing or resizing it with learned potentials"}, "values": {"gap_slope_with_pressure_meV_per_GPa": 11.9, "gap_slope_with_log_volume_eV": -1.59, "least_direct_gap_slope_with_log_volume_eV": -0.11, "hydrostatic_bulk_modulus_GPa": 133}, "ground_state": {"method": "r²SCAN", "program": "dft", "energy_above_hull_meV_per_atom": 0, "band_gap_eV": 2.84, "band_gap_with_spin_orbit_eV": 2.83, "magnetic_order": "none"}, "notes_on_the_results": {"notes": ["With 2% less and more volume (steps of 0.02 in ln V), and the shape and atoms relaxed, the pressure changes by +2.79 and −2.54 GPa, which is a bulk modulus of 133 GPa. Each 1% of volume changes a by 0.20%, b by 0.24% and c by 0.56%.", "The r²SCAN gap changes by +33 meV when squeezed and by −30 meV when stretched, so dE/d ln V is −1.59 eV and dE/dP is 11.9 meV per GPa.", "The least direct gap changes by +3 meV when squeezed and by −1 meV when stretched, so its dE/d ln V is −0.11 eV and its dE/dP is 0.8 meV per GPa. The two sides differ, so that slope is rough.", "A slope of under 1 eV in the volume is within the method's error, so even its sign is unsure."]}, "run_times": {"this_property": ["r²SCAN relaxation in a fixed cell, 6 runs (22 atoms, 120 k-points): from 13 s (3 steps) to 25 s (5 steps) on 16 vCPUs (AMD EPYC), summing to 1.8 min.", "r²SCAN single point with band energies, 3 runs (22 atoms, 36 k-points, bands at 32 k-points): 10 s each on 16 vCPUs (AMD EPYC), summing to 30 s.", "Together these used 37 vCPU-minutes."]}}